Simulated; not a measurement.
{"formula": "Ba(OH)Br", "space_group": "Pnma", "property": "band gap under pressure", "method": {"name": "r²SCAN, from cells of slightly less and more volume with the shape and atoms relaxed, at 0 K", "program": "dft", "known_error": "In our tests of r²SCAN on nine mostly stiff crystals without moments, the gap's dE/d ln V was on average 1.0 eV from the measured one and its dE/dP 7 meV per GPa, though a soft crystal's error per GPa can be many times that."}, "notes": ["The remaining notes are on the crystal's structure and ground state.", "The gap in r²SCAN is typically 20 to 30% too narrow, by our tests."], "values": {"gap_slope_with_pressure_meV_per_GPa": 137, "gap_slope_with_log_volume_eV": -3.21, "least_direct_gap_slope_with_log_volume_eV": -3.21, "hydrostatic_bulk_modulus_GPa": 23.5}, "structure": {"cell": {"a": 7.606, "b": 4.391, "c": 10.523}, "sites": [["Ba", "4c", 0.1966, 0.25, 0.0919], ["O", "4c", 0.3612, 0.25, 0.4624], ["H", "4c", 0.2645, 0.25, 0.4032], ["Br", "4c", 0.4654, 0.25, 0.8227]], "relaxed_in": "r²SCAN", "starting_structure": "a calculated one from the Materials Project"}, "ground_state": {"method": "r²SCAN", "program": "dft", "energy_above_hull_meV_per_atom": 0, "band_gap_eV": 5.06, "magnetic_order": "none"}, "notes_on_the_results": {"notes": ["With 2% less and more volume (steps of 0.02 in ln V), and the shape and atoms relaxed, the pressure changes by +0.49 and −0.45 GPa, which is a bulk modulus of 23.5 GPa. Each 1% of volume changes a by 0.22%, b by 0.15% and c by 0.63%.", "The r²SCAN gap changes by +66 meV when squeezed and by −62 meV when stretched, so dE/d ln V is −3.21 eV and dE/dP is 136.9 meV per GPa.", "The gap stays direct, so the least direct gap has nearly the same slope."]}, "run_times": {"this_property": ["r²SCAN relaxation in a fixed cell, 6 runs (16 atoms, 120 k-points): from 10 s to 15 s (both of those: 4 steps) on 16 vCPUs (AMD EPYC), summing to 75 s.", "r²SCAN single point with band energies, 3 runs (16 atoms, bands at 39 k-points): from 6 s to 8 s (both of those: 36 k-points) on 16 vCPUs (AMD EPYC), summing to 21 s.", "Together these used 26 vCPU-minutes."]}}